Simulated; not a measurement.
{"subject": "a clean grain boundary", "material": "Cu (fcc)", "boundary": "Σ11 (554)/(-1-18)[1-10] asymmetric tilt boundary", "method": "Plane-wave PAW DFT in our DFT code, at 0 K, without vibrations or spin–orbit coupling. The cell is a periodic bicrystal of 150 atoms, with two equivalent boundaries about 17 Å apart. r²SCAN relaxed its atoms (to 0.01 eV/Å, from a shaken start in place of the program's test for saddles) and its third vector, with the other two held at r²SCAN's bulk lattice. The boundary's energy is the bicrystal's excess over the perfect crystal, on the same k-points in the plane. The work of separation is the energy to part one boundary into two faces in the same repeat, so it has no plastic work and no larger reconstruction. The faces are as the cut leaves them, and may keep part of the boundary. r²SCAN relaxed the faces on a coarser mesh, and their energy is on the bicrystal's. The values in PBEsol and RPBE are single points on r²SCAN's structures, scaled evenly to each method's own bulk volume. The bicrystal's mesh has 72 k-points, a Gaussian smearing of 0.15 eV is extrapolated to none, and the smooth cutoff's middle is 450 eV in r²SCAN, 450 eV in PBEsol and 450 eV in RPBE. The search for lower electronic states was on for these energies.", "search": "Potentials only proposed the structures. 7,450 trials, many with annealing, varied the grains' slide and the boundary's number of atoms, in one coincidence cell alone. Most ran on the learned potential NEP89, and the learned potential PET-MAD ranked the best. The first two searches, which were independent, ended on the same energy. r²SCAN relaxed 4 candidates, and this is the lowest that ended soundly, or the simplest within 0.003 J/m² plus 0.7% of it. The cut is the weakest that the potential found among 96 flat and wavy ones, with the two weakest compared in r²SCAN.", "lab_check": "This sort missed its lab check, of clean boundaries in metals. The median of three of our higher-energy boundaries stood for a polycrystal. The energies were measured hot, and ours are at 0 K. Works of separation are unchecked.", "our_tests": "These are of samples from all our crystals. Of 62 boundaries searched again, about three times as long and from other seeds, 4 fell by 3 to 5% in energy and no other by over 1%. In 30, grains 1.7 times as thick changed the energy by 1.3% on average (at most 6.5%), and the excess volume by 0.03 Å (10% of its mean). Relaxing 13 again, with no symmetry and the program's own tolerances and test for saddles, left 12 within 0.5%, while one grain of the other transformed. On six, VASP's r²SCAN was within 3% of our DFT code's in the work of separation, and in the energy within 4%, or 0.003 J/m² for a twin of 0.02.", "doubts": ["Some of these results are doubtful; see the notes after them."], "geometry": {"disorientation_deg": 50.5, "lower_grain's_directions": {"x": "[1-10]", "y": "[22-5]"}, "r²SCAN_lattice_constants_A": [3.576, 3.576, 3.576], "in_series": ["the misorientation of the (113) twin, on other planes through [1-10], at 35.3° (the plane's inclination to (113))"]}, "boundary_energy_J_m2": {"r²SCAN": 0.67, "PBEsol": 0.696, "RPBE": 0.546}, "work_of_separation_J_m2": {"r²SCAN": 2.83, "PBEsol": 2.98, "RPBE": 1.98}, "agreement": "The methods agree on the sign of the boundary's energy, and span 22% of r²SCAN's value. The methods agree on the sign of the work of separation, and span 35% of r²SCAN's value.", "r²SCAN_form": {"about": "A bond joins atoms within 3.05 Å. An atom is disturbed if its nearest shells, of twelve or more atoms, lie, as a root mean square, over a tenth of the shortest bond from their places in either grain. A hole's radius is the distance from its middle to the nearest nucleus. Counts are for one boundary.", "excess_volume_A3_per_A2": 0.15, "repeat_in_coincidence_cells": 1, "repeat's_area_A2": 51.9, "the_boundary's_plane_is": "no mirror or glide plane", "disturbed_atoms_per_nm2": 44.3, "net_bonds_missing_per_nm2": 9.6, "bonds_cut_in_separation_per_nm2": 61.6, "shortest_distances_A": {"bicrystal": {"Cu–Cu": 2.32}, "bulk": {"Cu–Cu": 2.53}}, "roomiest_hole's_radius_A": {"bicrystal": 2.01, "bulk": 1.79}}, "r²SCAN_sites": {"about": "The 12 most disturbed of the boundary's unlike sites, and then the bulk's.", "columns": ["element", "height_over_the_boundary_A", "in_each_repeat", "bonds", "shortest_bond_A", "mean_bond_A", "voronoi_volume_A3", "bader_charge_e"], "rows": [["Cu", 0.55, 1, 11, 2.36, 2.48, 11.2, -0.04], ["Cu", -1.28, 1, 12, 2.47, 2.61, 12.7, 0.03], ["Cu", 0.31, 1, 12, 2.52, 2.57, 12.2, 0.01], ["Cu", -3.21, 1, 10, 2.32, 2.46, 11.5, -0.04], ["Cu", -0.91, 1, 11, 2.32, 2.58, 12.6, 0.02], ["Cu", -2.48, 1, 11, 2.4, 2.53, 11.9, 0.0], ["Cu", 2.65, 1, 11, 2.43, 2.53, 11.9, 0.0], ["Cu", 2.26, 1, 12, 2.4, 2.51, 11.0, -0.03], ["Cu", 0.06, 1, 11, 2.39, 2.53, 11.9, 0.0], ["Cu", -2.64, 1, 13, 2.5, 2.59, 11.8, 0.01], ["Cu", 2.38, 1, 11, 2.42, 2.51, 11.7, 0.0], ["Cu", 0.39, 1, 11, 2.43, 2.52, 11.9, 0.0], ["Cu", "bulk", null, 12, 2.53, 2.53, 11.4, 0.0]]}, "r²SCAN_other_forms": [{"repeat_in_coincidence_cells": 1, "boundary_energy_J_m2": 0.676, "excess_volume_A3_per_A2": 0.15}, {"repeat_in_coincidence_cells": 1, "boundary_energy_J_m2": 0.678, "excess_volume_A3_per_A2": 0.16}], "r²SCAN_structure": {"about": "The relaxed bicrystal, in Cartesian Å. One boundary lies at z = 16.66, and the other at about -1.", "cell": [[2.528, 0.0, 0.0], [0.0, 20.541, 0.0], [0.0, -5.71, 33.312]], "atoms": ["Cu 0.00 5.53 0.18", "Cu 1.26 7.95 0.35", "Cu 0.00 10.12 0.48", "Cu 1.26 12.35 0.63", "Cu 0.00 14.53 0.87", "Cu 1.26 16.82 0.92", "Cu 0.00 19.08 1.38", "Cu 1.26 0.81 1.54", "Cu 0.00 2.89 2.11", "Cu 1.26 4.97 2.23", "Cu 0.00 7.10 2.34", "Cu 1.26 9.28 2.50", "Cu 0.00 11.47 2.64", "Cu 1.26 13.65 2.84", "Cu 0.00 15.88 2.97", "Cu 1.26 18.05 3.26", "Cu 0.00 -0.26 3.53", "Cu 1.26 1.87 3.95", "Cu 0.00 4.06 4.24", "Cu 1.26 6.23 4.38", "Cu 0.00 8.40 4.52", "Cu 1.26 10.57 4.67", "Cu 0.00 12.75 4.84", "Cu 1.26 14.95 4.99", "Cu 0.00 17.13 5.22", "Cu 1.26 19.31 5.48", "Cu 0.00 0.92 5.85", "Cu 1.26 3.09 6.17", "Cu 0.00 5.29 6.39", "Cu 1.26 7.47 6.55", "Cu 0.00 9.65 6.69", "Cu 1.26 11.83 6.85", "Cu 0.00 14.01 7.00", "Cu 1.26 16.20 7.19", "Cu 0.00 18.38 7.44", "Cu 1.26 0.00 7.78", "Cu 0.00 2.16 8.12", "Cu 1.26 4.34 8.37", "Cu 0.00 6.53 8.56", "Cu 1.26 8.72 8.71", "Cu 0.00 10.89 8.87", "Cu 1.26 13.07 9.01", "Cu 0.00 15.25 9.17", "Cu 1.26 17.45 9.39", "Cu 0.00 -0.92 9.71", "Cu 1.26 1.23 10.08", "Cu 0.00 3.41 10.34", "Cu 1.26 5.59 10.57", "Cu 0.00 7.79 10.72", "Cu 1.26 9.97 10.89", "Cu 0.00 12.15 11.04", "Cu 1.26 14.31 11.18", "Cu 0.00 16.48 11.32", "Cu 1.26 -1.87 11.61", "Cu 0.00 0.26 12.03", "Cu 1.26 2.49 12.30", "Cu 0.00 4.66 12.59", "Cu 1.26 6.89 12.72", "Cu 0.00 9.08 12.92", "Cu 1.26 11.26 13.05", "Cu 0.00 13.44 13.22", "Cu 1.26 15.57 13.33", "Cu 0.00 17.65 13.45", "Cu 1.26 -0.81 14.02", "Cu 0.00 1.46 14.18", "Cu 1.26 3.72 14.64", "Cu 0.00 6.01 14.69", "Cu 1.26 8.19 14.93", "Cu 0.00 10.42 15.08", "Cu 1.26 12.59 15.21", "Cu 0.00 15.02 15.38", "Cu 0.00 -2.59 15.75", "Cu 0.00 -0.12 16.07", "Cu 0.00 2.34 16.41", "Cu 0.00 4.75 16.71", "Cu 0.00 7.26 16.96", "Cu 1.26 9.52 17.04", "Cu 1.26 16.37 17.19", "Cu 1.26 13.85 17.21", "Cu 0.00 11.70 17.39", "Cu 1.26 -1.61 17.65", "Cu 1.26 0.86 18.01", "Cu 1.26 3.30 18.37", "Cu 1.26 5.75 18.65", "Cu 0.00 15.00 18.91", "Cu 1.26 8.14 19.04", "Cu 0.00 -3.09 19.17", "Cu 1.26 10.57 19.31", "Cu 0.00 -0.62 19.59", "Cu 1.26 12.98 19.60", "Cu 0.00 1.83 19.98", "Cu 0.00 4.27 20.33", "Cu 0.00 6.69 20.67", "Cu 1.26 15.94 20.72", "Cu 0.00 9.15 20.99", "Cu 1.26 -2.11 21.14", "Cu 0.00 11.59 21.31", "Cu 1.26 0.34 21.57", "Cu 0.00 14.05 21.65", "Cu 1.26 2.78 21.96", "Cu 1.26 5.22 22.31", "Cu 0.00 -3.71 22.57", "Cu 1.26 7.67 22.64", "Cu 1.26 10.13 22.96", "Cu 0.00 -1.17 23.14", "Cu 1.26 12.59 23.30", "Cu 0.00 1.28 23.57", "Cu 1.26 15.05 23.71", "Cu 0.00 3.73 23.94", "Cu 0.00 6.19 24.27", "Cu 1.26 -2.86 24.44", "Cu 0.00 8.64 24.60", "Cu 0.00 11.10 24.93", "Cu 1.26 -0.22 25.16", "Cu 0.00 13.55 25.30", "Cu 1.26 2.24 25.57", "Cu 0.00 16.00 25.73", "Cu 1.26 4.70 25.91", "Cu 1.26 7.16 26.23", "Cu 0.00 -2.00 26.30", "Cu 1.26 9.61 26.56", "Cu 1.26 12.05 26.91", "Cu 0.00 0.78 27.22", "Cu 1.26 14.49 27.30", "Cu 0.00 3.24 27.56", "Cu 1.26 -3.60 27.73", "Cu 0.00 5.68 27.88", "Cu 1.26 -1.11 28.15", "Cu 0.00 8.14 28.20", "Cu 0.00 10.56 28.55", "Cu 0.00 13.00 28.89", "Cu 1.26 1.85 29.27", "Cu 0.00 15.45 29.28", "Cu 1.26 4.26 29.56", "Cu 0.00 -2.62 29.70", "Cu 1.26 6.69 29.83", "Cu 0.00 -0.17 29.96", "Cu 1.26 9.08 30.22", "Cu 1.26 11.53 30.50", "Cu 1.26 13.97 30.86", "Cu 1.26 -4.10 31.22", "Cu 0.00 3.13 31.48", "Cu 1.26 0.98 31.66", "Cu 1.26 -1.54 31.68", "Cu 1.26 5.31 31.83", "Cu 0.00 7.57 31.91", "Cu 0.00 10.08 32.16", "Cu 0.00 12.49 32.46", "Cu 0.00 -5.59 32.80", "Cu 0.00 -3.12 33.13"]}, "notes_on_the_results": {"doubts": ["The grains are distorted even in their middles (an atom's neighbours lie up to 0.22 Å from their places), so the two boundaries interact. ", "Its other forms may differ from it only in their grains' thickness."]}, "run_times": ["search for the boundary's low forms, on the learned potential NEP89 (in LAMMPS) and the learned potential PET-MAD, 4 runs: 1,487 to 2,088 s each on 16 vCPUs (AMD EPYC, Intel Xeon).", "r²SCAN relaxation of the bulk, in our DFT code (1 atoms): 13 s on 16 vCPUs (AMD EPYC).", "r²SCAN relaxation of one form of the boundary, with single points of it and of the perfect crystal, in our DFT code, 4 runs (148 to 150 atoms): 300 to 713 s each on 32 vCPUs (AMD EPYC, Intel Xeon).", "r²SCAN single points of the bicrystal and the perfect crystal, in our DFT code, 3 runs (75 to 150 atoms): 1,450 to 3,524 s each on 32 vCPUs (AMD EPYC, Intel Xeon).", "search for the weakest cut, on the learned potential PET-MAD (150 atoms): 167 s on 16 vCPUs (Intel Xeon).", "r²SCAN relaxation and single point of the cleaved cell, in our DFT code, 2 runs (150 atoms): 2,001 to 2,381 s each on 32 vCPUs (Intel Xeon).", "PBEsol relaxation of the bulk, in our DFT code (1 atoms): 12 s on 16 vCPUs (AMD EPYC).", "PBEsol single points of the bicrystal and the perfect crystal, in our DFT code (150 atoms): 468 s on 32 vCPUs (AMD EPYC).", "PBEsol single point of the cleaved cell, in our DFT code (150 atoms): 692 s on 32 vCPUs (AMD EPYC).", "RPBE relaxation of the bulk, in our DFT code (1 atoms): 13 s on 16 vCPUs (AMD EPYC).", "RPBE single points of the bicrystal and the perfect crystal, in our DFT code (150 atoms): 657 s on 32 vCPUs (Intel Xeon).", "RPBE single point of the cleaved cell, in our DFT code (150 atoms): 1,297 s on 32 vCPUs (Intel Xeon)."]}